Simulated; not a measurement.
{"formula": "C2H3KS3", "space_group": "P2_1/c", "property": "orbital make-up of the electronic states", "method": {"name": "r²SCAN+rVV10, with Löwdin's projections of the states", "program": "our DFT code", "known_error": "In our tests on 61 crystals, our DFT code and VASP agreed within 0.05 eV on a centre and 1 point on a share nine times in ten, but another choice of orbitals often changes a share by 10 to 60% of itself, and typically moves a centre by 0.1 eV, or by 0.3 for an early metal's d and 0.7 for a metal's p."}, "notes": ["Our DFT code projects the states on free atoms' orbitals, made orthogonal by Löwdin's method, and our own script averages over energy, so counts and shares are approximate.", "A shell's centre is the mean energy of the middle 80% of its filled states, over all its element's atoms, and its marks are the means around their 10% and 90% points. Its count includes its share of the bonds, so a formally empty shell has one too.", "Energies are from the valence-band top, and states are counted down to −12 eV, or −17 for K 3p, C 2p and S 3p. A shell may have gaps between its marks, so its centre is a mean and needn't be a level. Weight in a distant band can pull a mark far out, and the centre too.", "The shares of the highest filled and the lowest empty state are means over any states that are degenerate with them. Those within 0.3 eV can differ, since a flatter band nearby can outweigh that state.", "The rest of the states lies in shells that aren't named, such as most elements' outer s, or in no orbital, as between the atoms. Most metals' empty p shells aren't projected on, so their neighbours' counts and shares take in part of that weight.", "The remaining notes are on the crystal's structure and ground state.", "The gap in r²SCAN+rVV10 is typically 20 to 30% too narrow, by our tests."], "structure": {"cell": {"a": 7.552, "b": 6.519, "c": 12.718, "beta": 91.39}, "sites": [["K", "4e", 0.0022, 0.1793, 0.1181], ["C", "4e", 0.2067, 0.1964, 0.3835], ["C", "4e", 0.4541, 0.5388, 0.1656], ["H", "4e", 0.3879, 0.0315, 0.7319], ["H", "4e", 0.4165, 0.0383, 0.5923], ["H", "4e", 0.4216, 0.7014, 0.1603], ["S", "4e", 0.0189, 0.679, 0.1285], ["S", "4e", 0.3122, 0.0096, 0.3078], ["S", "4e", 0.3205, 0.1297, 0.9548]], "relaxed_in": "r²SCAN+rVV10", "starting_structure": "a measured one from the Crystallography Open Database"}, "values": {"filled_shells": {"K 3p": {"electrons_per_atom": 6.0, "centre_eV": -12.65, "lower_mark_eV": -12.9, "upper_mark_eV": -12.4}, "C 2p": {"electrons_per_atom": 3.3, "centre_eV": null, "lower_mark_eV": null, "upper_mark_eV": -3.5}, "H 1s": {"electrons_per_atom": 0.7, "centre_eV": -6.07, "lower_mark_eV": -11.2, "upper_mark_eV": -3.3}, "S 3p": {"electrons_per_atom": 4.4, "centre_eV": -2.25, "lower_mark_eV": -7.2, "upper_mark_eV": -0.2}}, "shares_within_0.3_eV_of_the_valence_band_top_percent": {"S 3p": 96, "C 2p": 1, "the rest": 3}, "shares_within_0.3_eV_of_the_conduction_band_bottom_percent": {"C 2p": 43, "S 3p": 43, "H 1s": 1, "the rest": 13}, "shares_of_the_highest_filled_state_percent": {"S 3p": 94, "C 2p": 1, "the rest": 4}, "shares_of_the_lowest_empty_state_percent": {"C 2p": 44, "S 3p": 40, "the rest": 16}}, "ground_state": {"method": "r²SCAN+rVV10", "program": "our DFT code", "energy_above_hull_meV_per_atom": 99, "magnetic_order": "none"}, "notes_on_the_results": {"notes": ["Part of C 2p lies far down, among the s bands, which pull its lower mark down to −12.5 eV, and can pull its centre too, which comes out at −6.00 eV, so neither is given as a value.", "The highest energy at which K 3p holds most of the states is −12.29 eV, and the next band begins 0.55 eV above that."]}, "run_times": {"this_property": ["Our DFT code, r²SCAN+rVV10 single point with density of states (36 atoms, 48 k-points, 360-point k-mesh for the density of states): 81 s on 16 vCPUs (AMD EPYC)."]}}